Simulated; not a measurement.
{"formula": "Ca4Pt", "space_group": "Cmce", "property": "relaxed structure and formation energy", "method": {"name": "r²SCAN+rVV10", "program": "our DFT code", "known_error": "On layered crystals in our tests, it missed measured formation enthalpies by 0.08 eV per atom and volumes by 1.9% on average. Its competing phases and elements may have used any of our builds. Put on one zero, their energies agreed within 0.13 meV per atom in nine of ten, but about one magnetic run in fifty ended in another state."}, "notes": ["A learned potential took the relaxation's first steps, and DFT finished it. No distortion of lower symmetry was looked for, except any that an order of spins or orbitals brings, so the crystal may be unstable against one.", "The values with spin–orbit coupling rest on a further run, with no atom moved. All the others leave it out. In our tests on six compounds, our DFT code and VASP differed by 0.01 eV per atom on average in the coupling's effect on the formation energy.", "The hull is built from a list of measured and predicted phases of these elements, in the same method. Most of those were relaxed by a learned potential and then loosely by DFT, which in a few left the potential's cell as it was.", "In our tests the cohesive energies of 22 transition metals missed by 0.4 eV per atom on average, and a compound carries its elements' errors in proportion.", "The states at the Fermi level are averaged over about 0.1 eV.", "A label such as Ca1 counts that element's sites, in the structure's order.", "The formation energy is relative to fcc Ca and fcc Pt.", "Our list of phases has no other structure of this formula, so none was compared."], "caution": "Some of these results are doubtful; see the notes after them.", "values": {"formation_energy_eV_per_atom": -0.454, "energy_above_hull_meV_per_atom": 36, "cohesive_energy_eV_per_atom": 3.45, "band_gap_eV": 0.0, "states_at_fermi_level_per_eV_per_atom": 0.6, "unenhanced_sommerfeld_coefficient_mJ_per_K2_per_mol_of_atoms": 1.42, "density_g_per_cm3": 3.26, "volume_Å3_per_atom": 36.16, "magnetic_order": "none", "formation_energy_with_spin_orbit_eV_per_atom": -0.43, "band_gap_with_spin_orbit_eV": 0.0, "states_at_fermi_level_with_spin_orbit_per_eV_per_atom": 0.61, "dimensions_of_bonding": 2, "is_polar": false, "nearest_neighbours_Å": {"Ca–Pt": 2.79}, "neighbours": {"Ca1": "2 Pt at 2.82 Å (132° apart)", "Ca2": "1 Pt at 2.79 Å", "Pt": "6 Ca (2 at 2.79 and 4 at 2.82 Å) [octahedron]"}, "shortest_distances_of_other_pairs_Å": {"Ca–Ca": 3.96}, "lowest_mixture_of_other_formulas": [{"formula": "Ca5Pt2", "space_group": "C2/c", "share_of_atoms": 0.7, "formation_energy_eV_per_atom": -0.699, "structure_is_from": "the Materials Project"}, {"formula": "Ca", "share_of_atoms": 0.3}], "energy_above_that_mixture_meV_per_atom": 36}, "structure": {"cell": {"a": 7.936, "b": 13.825, "c": 6.592}, "sites": [["Ca", "8e", 0.25, 0.0825, 0.25], ["Ca", "8f", 0, 0.1658, 0.7594], ["Pt", "4a", 0, 0, 0]], "relaxed_in": "r²SCAN+rVV10", "before_relaxation": {"source": "a calculated one from the Alexandria database", "space_group": "Cmce", "cell": {"a": 7.992, "b": 13.836, "c": 6.591}, "sites": [["Ca", "8e", 0.25, 0.0843, 0.25], ["Ca", "8f", 0, 0.1659, 0.7551], ["Pt", "4a", 0, 0, 0]]}}, "notes_on_the_results": {"notes": ["The strongest bonds, judged by their lengths, form layers, and the shortest contact between those is Ca–Ca at 4.01 Å.", "The relaxed crystal is itself among the listed phases, one from Alexandria.", "No moments survive from a start with parallel spins.", "The Ca–Ca contact of 4.01 Å isn't counted as a bond, but is at most 5% longer than the bonds in Ca metal, so the crystal's bonding may well be three-dimensional after all."]}, "run_times": {"relaxation_and_ground_state": ["The learned potential PET-MAD, first guess at the structure, which DFT may not use (10 atoms): 11 s on 4 vCPUs (AMD EPYC).", "Our DFT code, r²SCAN+rVV10 single point, 2 runs (10 atoms): 7 s (96 k-points, light settings) and 32 s (36 k-points, spin-polarised) on 4 vCPUs.", "Our DFT code, r²SCAN+rVV10 single point (10 atoms, 96 k-points, spin-polarised, light settings): 10 s on 16 vCPUs (AMD EPYC).", "Our DFT code, r²SCAN+rVV10 relaxation, 2 runs (10 atoms): 13 s (120 k-points, 6 steps) and 13 s (240 k-points, 3 steps) on 16 vCPUs (AMD EPYC).", "Our DFT code, r²SCAN+rVV10 single point with band energies (10 atoms, 120 k-points, bands at 127 k-points): 20 s on 16 vCPUs (Intel Xeon).", "Our DFT code, r²SCAN+rVV10 single point with density of states (10 atoms, 75 k-points, 600-point k-mesh for the density of states): 12 s on 16 vCPUs (AMD EPYC).", "Our DFT code, r²SCAN+rVV10+SOC single point with density of states (10 atoms, 75 k-points, 600-point k-mesh for the density of states): 39 s on 16 vCPUs (AMD EPYC).", "Together these used 32 vCPU-minutes."]}}